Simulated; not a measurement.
{"formula": "Ti4CN3", "space_group": "Pm-3m", "property": "lattice thermal conductivity", "of": {"temperature_K": 600}, "method": {"name": "the phonons' Boltzmann equation with three-phonon, four-phonon and isotope scattering but none by electrons, and wave-like tunnelling between branches, on forces from r²SCAN", "program": "The DFT code, phono3py 4.13 and FourPhonon 1.3, with our own scripts for the force constants", "known_error": "In our test on six metals, against the lattice's part in published calculations that have the electrons' scattering, three came within 15% and three were about 2 to 4 times too high, and four carbides and nitrides that we checked for their high values were 4 to 9 times too high."}, "notes": ["The conductivity is the ordered model's. Scattering by disorder is left out, so the disordered alloy's may be several times lower, above all where it mixes unlike masses.", "The conductivity is a mean over directions, for the perfect lattice as it is at 0 K, whether or not that survives to this temperature.", "The force constants were fitted to the forces in 62 randomly displaced supercells, without the long-range forces of Born charges, which need a gap.", "In r²SCAN the crystal has no gap, or one of under 0.1 eV. Heat that electrons carry, which is most of a good metal's, is left out, and so is their scattering of phonons. In our test, InAs, InSb and black phosphorus, whose calculated gaps are under 0.1 eV, came within 13% of their measured conductivities. Cu, TiC and θ-TaN came within 15% of the lattice's part in published calculations that have that scattering, but W was 4 times as high. Al was about 2 to 3.5 times as high as published even without it. TiN, HfN, TaC and NbC, which were checked for their high values, were 4 to 9 times as high as published lattice parts.", "The strongest bonds set the cubic forces' share, which says little of a loosely held atom.", "The carriers' medians are weighted by the heat that each mode carries, and that of the free path needn't be the product of the other two. These medians follow whichever modes still carry the heat, so more scattering can raise them.", "Branches are counted from the lowest at each wavevector.", "The phonons' mesh has 1,331 wavevectors, and a listed mode's share of the heat is that of all its equivalent wavevectors together. The modes nearest Γ also stand for the longer waves that the mesh misses, so their shares, and those of the lowest frequencies, depend on the mesh.", "Tunnelling between branches is in the conductivity, and is left out of the shares of the heat and of the medians. Tunnelling isn't calculated again for any figure in grains, with one isotope or without four-phonon scattering.", "The grains' walls are taken to scatter every phonon.", "The heat capacity and the diffusivity too are the vibrations' alone.", "The supercells' electrons are smeared by 0.2 eV, which weakens any anomaly that comes from the Fermi surface.", "Wavevectors q are in the reciprocal axes of the conventional cell."], "caution": "Some of these results are doubtful; see the notes after them.", "values": {"conductivity_W_per_m_K": 19, "isotopically_pure_conductivity_W_per_m_K": 19, "conductivity_in_100_nm_grains_W_per_m_K": 12, "lattice_thermal_diffusivity_mm2_per_s": 4.8, "isochoric_heat_capacity_MJ_per_m3_K": 3.93, "heat_carriers": {"median_free_path_nm": 81, "median_speed_km_per_s": 5.3, "median_lifetime_ps": 9.5, "percent_of_heat_capacity_that_carries_half_the_heat": 0.74}, "frequency_below_which_heat_is_carried_cm-1": {"50%": 153, "90%": 240}, "percent_of_heat_by_frequency_cm-1": {"0 to 50": 9, "50 to 100": 20, "100 to 150": 16, "150 to 200": 34, "200 to 250": 12, "250 to 300": 4, "over 300": 5}, "percent_of_heat_by_branch": {"1": 23, "2": 37, "3": 26, "4": 3, "5": 3, "6": 2, "7 to 24": 7}, "modes_that_carry_the_most_heat": [{"branch": 3, "at": "q = (1/11, 1/11, 1/11)", "equivalent_wavevectors": 8, "frequency_cm-1": 120, "speed_km_per_s": 9.5, "lifetime_ps": 25, "percent_of_heat": 5.6}, {"branch": 1, "at": "q = (1/11, 1/11, 0)", "equivalent_wavevectors": 12, "frequency_cm-1": 62, "speed_km_per_s": 6.0, "lifetime_ps": 32, "percent_of_heat": 4.8}, {"branch": 2, "at": "q = (1/11, 0, 0)", "equivalent_wavevectors": 6, "frequency_cm-1": 44, "speed_km_per_s": 6.0, "lifetime_ps": 51, "percent_of_heat": 4.5}, {"branch": 1, "at": "q = (1/11, 0, 0)", "equivalent_wavevectors": 6, "frequency_cm-1": 44, "speed_km_per_s": 6.0, "lifetime_ps": 51, "percent_of_heat": 4.5}, {"branch": 3, "at": "q = (2/11, 1/11, 1/11)", "equivalent_wavevectors": 24, "frequency_cm-1": 166, "speed_km_per_s": 8.7, "lifetime_ps": 9.5, "percent_of_heat": 4.5}, {"branch": 1, "at": "q = (2/11, 1/11, 0)", "equivalent_wavevectors": 24, "frequency_cm-1": 96, "speed_km_per_s": 5.8, "lifetime_ps": 19, "percent_of_heat": 4.1}, {"branch": 3, "at": "q = (1/11, 1/11, 0)", "equivalent_wavevectors": 12, "frequency_cm-1": 99, "speed_km_per_s": 9.5, "lifetime_ps": 9.5, "percent_of_heat": 3.6}, {"branch": 2, "at": "q = (3/11, 2/11, 0)", "equivalent_wavevectors": 24, "frequency_cm-1": 150, "speed_km_per_s": 5.3, "lifetime_ps": 19, "percent_of_heat": 3.1}], "heat_capacity_weighted_anharmonic_linewidth_percent_of_frequency": 2.2, "cubic_forces_at_classical_thermal_displacements_percent_of_harmonic": 15, "four_phonon_percent_of_heat_carrying_phonons_scattering": 9, "tunnelling_percent_of_conductivity": 3}, "structure": {"cell": {"a": 4.254}, "sites": [["Ti", "1a", 0, 0, 0], ["Ti", "3c", 0, 0.5, 0.5], ["C", "1b", 0.5, 0.5, 0.5], ["N", "3d", 0.5, 0, 0]], "relaxed_in": "r²SCAN", "starting_structure": "an ordered model of a disordered alloy, made by putting other elements into a structure from the Materials Project or the Crystallography Open Database and relaxing it with the learned potential PET-OMat"}, "ground_state": {"method": "r²SCAN", "program": "dft", "energy_above_hull_meV_per_atom": 5, "magnetic_order": "none"}, "notes_on_the_results": {"notes": ["Its phonons live so long that scattering by electrons, which is left out, may well dominate. So the conductivity may be several times too high, and fall too fast with temperature.", "The conductivity would be 10% higher without four-phonon scattering, and unchanged in the relaxation-time approximation.", "Our own correction for the longest sound waves, which phono3py's mesh samples poorly, gives 10% of the conductivity.", "A separate calculation of its harmonic spectrum, by frozen waves, found no imaginary mode at its own wavevectors."]}, "run_times": {"this_property": ["Drawing of randomly displaced supercells: 1 s on 4 vCPUs (AMD EPYC).", "r²SCAN single point, 66 runs: from 7 s (24 atoms, 72 k-points) to 55 s (40 atoms, 72 k-points) on 16 vCPUs, summing to 21 min.", "phono3py and FourPhonon, phonon Boltzmann transport with three-phonon scattering and randomly sampled four-phonon processes, after a fit of force constants to given forces (8 atoms, 1,331 three-phonon q-points): 63 s on 16 vCPUs (Intel Xeon).", "Together these used 6.0 vCPU-hours."]}}